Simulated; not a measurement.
{"formula": "C3H8NNaO6S", "space_group": "P2_1/c", "property": "spin–orbit splittings at the band edges", "method": {"name": "r²SCAN with spin–orbit coupling", "program": "dft", "known_error": "In our tests on 11 semiconductors with no atom heavier than tellurium, r²SCAN's split-off energies were typically 5% under the measured ones (in Carrier and Wei, arXiv:cond-mat/0403409), while its gaps are usually too narrow, and its spin splittings have had only one test against measurement (Sakano et al., arXiv:1205.3005)."}, "notes": ["The bands, and so the gap, were made self-consistent with spin–orbit coupling, with no atom moved.", "The crystal has an inversion, which with time reversal keeps every level twofold, so no band's spins are split.", "Coordinates of k are in the reciprocal axes of the conventional cell.", "The remaining notes are on the crystal's structure and ground state.", "The gap in r²SCAN+rVV10 is typically 20 to 30% too narrow, by our tests."], "structure": {"cell": {"a": 5.691, "b": 11.605, "c": 11.569, "beta": 109.22}, "sites": [["Na", "4e", 0.0476, 0.2479, 0.3246], ["C", "4e", 0.2112, 0.5045, 0.3136], ["C", "4e", 0.3973, 0.0092, 0.6424], ["C", "4e", 0.4327, 0.5332, 0.2719], ["O", "4e", 0.0153, 0.5592, 0.2591], ["O", "4e", 0.1939, 0.7373, 0.5392], ["O", "4e", 0.2293, 0.2158, 0.6688], ["O", "4e", 0.2384, 0.0692, 0.8965], ["O", "4e", 0.3305, 0.693, 0.806], ["O", "4e", 0.3605, 0.178, 0.492], ["N", "4e", 0.3289, 0.5053, 0.6383], ["H", "4e", 0.0688, 0.747, 0.4588], ["H", "4e", 0.1831, 0.0176, 0.1716], ["H", "4e", 0.2154, 0.5195, 0.0823], ["H", "4e", 0.3001, 0.0331, 0.054], ["H", "4e", 0.3476, 0.7345, 0.0297], ["H", "4e", 0.3192, 0.5928, 0.6218], ["H", "4e", 0.4417, 0.627, 0.2679], ["H", "4e", 0.4599, 0.0273, 0.3907], ["S", "4e", 0.4149, 0.1608, 0.6239]], "relaxed_in": "r²SCAN+rVV10", "starting_structure": "a measured one from the Crystallography Open Database"}, "values": {"r²SCAN_gap_without_the_coupling_eV": 5.72, "r²SCAN_gap_with_the_coupling_eV": 5.72, "valence_top_at": "near k = (0.5, 0, −0.25)", "conduction_bottom_at": "near k = (0.04, 0.02, 0.46)", "valence_spin_splitting_meV": 0, "valence_spin_splitting_coefficient_α_eV_Å": 0, "conduction_spin_splitting_meV": 0, "conduction_spin_splitting_coefficient_α_eV_Å": 0}, "ground_state": {"method": "r²SCAN+rVV10", "program": "dft", "energy_above_hull_meV_per_atom": 89, "magnetic_order": "none"}, "notes_on_the_results": {"notes": ["Without the coupling, neither edge is a threefold level that lies clear of the other bands, so no split-off energy is given."]}, "run_times": {"this_property": ["r²SCAN single point, 2 runs (80 atoms): 9 s (12 k-points) and 19 s (60 k-points) on 16 vCPUs (AMD EPYC).", "r²SCAN single point with band energies, 3 runs (80 atoms, 12 k-points): from 20 s (bands at 22 k-points) to 30 s (bands at 53 k-points) on 16 vCPUs (AMD EPYC), summing to 80 s.", "r²SCAN+SOC single point with band energies (80 atoms, 12 k-points, with a search for the band edges over many further k-points): 53 s on 16 vCPUs (AMD EPYC).", "Together these used 43 vCPU-minutes."]}}